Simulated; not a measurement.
{"material": "amorphous SiO₂/largely crystalline HfO₂ with an oxide layer of 75% Al and 25% Pb", "family": "dipole layers between amorphous silica and largely crystalline hafnia", "design": {"dopant": "Pb", "codopant": "Al", "share": 75}, "added_cations_1e14_per_cm2": {"Al": 5.44, "Pb": 1.81}, "method": "Learned potentials made this structure. NEP89 quenched the two films, and PET-MAD relaxed them, and then, with every mass set to 25 u, melted the middle of the stack at 5000 K, held it at 3200 K for 4.5 ps, cooled it to 1400 K in 9 ps and then to 100 K, and relaxed it. r²SCAN at 500 eV (PAW, Γ point, dipole correction) then relaxed it for up to 12 steps, towards 0.12 eV/Å. Atoms tagged 0 stayed where the potentials put them, and those tagged 2 moved as one body. The undoped stacks' and crystalline oxides' values were calculated beforehand in the DFT code, with the same PAW files. A threshold shift is the vacuum step of a blank, which is the same stack with a layer of HfO₂, less this stack's.", "check_against_measurements": "This method missed its check: for six elements, differences between mean shifts were 0.32 V off, where 0.25 was allowed and predicting no change gives 0.44. That supports a large change's direction, and not its size. The other quantities are unchecked. Measured with Al alone, in other stacks: +40 mV for each 10¹⁴/cm² (Suarez-Segovia et al., IEEE Electron Device Letters), and +0.12 V for 0.56 nm of its oxide (Zheng et al., IEEE Transactions on Electron Devices, 2022). No measured shift was compared for Pb.", "limits": "There is no silicon channel, gate metal or fixed charge, and the layer was put at the interface by hand. The potentials have no explicit long-range electrostatics. PET-MAD's energies favour large dipoles more than r²SCAN's do, so it probably exaggerates differences between layers. The slab's free faces can set its gap. The melt's height is fixed by an assumed volume for each oxide, which the added thickness mostly repeats.", "note": "This is one small glass. Its step scatters from glass to glass by 0.6 to 1.2 V, depending on the layer, so only the mean of many is a prediction. A state's shares are as the DFT code divides it among the atoms, and another division would give other shares.", "zero_of_the_shifts": "The blank only adds HfO₂ to HfO₂, which should shift nothing, yet its vacuum step lies 0.26 ± 0.05 V from that of the stack with no layer, for an unknown cause. So the zero of these shifts is unsure by about that much, and those from the blank were mostly more negative than the measured ones. This layer's mean shift is negative from the blank and positive from the stack with no layer, so the calculation doesn't show which way it moves a threshold.", "threshold_shift_of_all_cells_V": {"mean": -0.208, "standard_error": 0.081, "cells": 128, "mean_from_the_stack_with_no_layer": 0.057}, "r2SCAN": {"vacuum_step_hafnia_less_silica_eV": -0.062, "slab_gap_eV": 3.907, "highest_filled_state_shares": {"O": 0.95, "Si": 0.0, "Hf": 0.05, "Al": 0.0, "Pb": 0.0}, "lowest_empty_state_shares": {"O": 0.43, "Si": 0.03, "Hf": 0.01, "Al": 0.01, "Pb": 0.52}, "threshold_shift_V": -1.941, "largest_force_left_eV_per_angstrom": 0.057, "dopants": {"Al": {"effective_coordination_number": 4.11, "oxygen_bond_angstrom": 1.781, "share_of_its_oxygens_on_Si": 0.52, "share_of_its_oxygens_on_Hf": 0.48}, "Pb": {"effective_coordination_number": 3.05, "oxygen_bond_angstrom": 2.335, "share_of_its_oxygens_on_Si": 0.88, "share_of_its_oxygens_on_Hf": 0.25}}, "Si_O_Si_bridges": 40, "oxygens_on_one_Si": 16, "O_O_bonds": 0}, "structure_from_the_learned_potentials": {"cell_angstrom": [10.5, 10.5, 30.0], "elements": "O O Si O Si Si Si O O O O Si O O O O O O O Si O Si O Si O Si Si O O Si O Si O O O O O Si O O Si O Si Si O O Si O O O O Si Si O O O Si O Si O O O O O O O O Si O Si Si O Hf O O Hf O Hf O O Hf O Hf O O O O O Hf Hf O O Hf O O O O Hf O O Hf O O O O O O O Hf Hf O O O O Hf O Hf O Hf Hf O O Hf Hf Hf O O Hf O O Hf O Hf O O O O Hf O Hf O O O O Al Al O Pb O O O Al O Al O O Al Al Pb O O O O", "tags": "0111000110110110100101010110110110111100010001011111101100011000100111012211111112222121122112112121121111221221212222211222112122222111221121211111111111111111111", "positions_angstrom": [[1.367, 3.552, 9.486], [3.647, 3.96, 10.656], [6.753, 5.119, 10.009], [5.11, 4.429, 12.923], [2.68, 0.043, 7.691], [1.785, 3.06, 7.99], [7.221, 2.867, 6.375], [5.27, 1.857, 13.584], [9.239, 0.693, 10.52], [1.906, 1.447, 7.923], [8.893, 9.07, 11.503], [4.007, 8.518, 12.776], [5.672, 4.278, 9.078], [2.648, 8.731, 13.606], [4.695, 7.089, 13.141], [3.459, 10.0, 9.037], [1.24, 6.242, 13.928], [0.466, 3.497, 7.065], [2.461, 7.602, 9.016], [1.128, 6.409, 15.568], [6.526, 1.433, 5.974], [2.256, 9.908, 14.704], [8.234, 2.994, 7.727], [7.912, 10.273, 10.864], [9.153, 5.465, 6.997], [5.608, 5.919, 12.539], [6.58, 3.818, 16.965], [6.089, 9.77, 7.208], [6.914, 0.396, 11.974], [6.048, 0.43, 13.428], [8.081, 5.749, 9.315], [10.225, 9.942, 10.974], [0.353, 3.929, 14.361], [5.876, 3.805, 6.588], [2.391, 0.795, 13.807], [2.068, 7.548, 16.059], [5.816, 6.106, 10.91], [2.156, 3.534, 10.895], [10.291, 7.312, 8.31], [7.688, 7.738, 7.785], [4.943, 3.433, 7.898], [9.245, 1.626, 15.505], [8.811, 6.591, 8.118], [9.366, 3.856, 6.845], [3.839, 0.305, 6.543], [3.765, 8.504, 11.173], [5.399, 0.698, 6.94], [1.402, 4.534, 11.91], [9.559, 5.377, 12.548], [7.149, 5.973, 13.119], [3.247, 9.85, 15.938], [0.533, 5.057, 13.113], [8.069, 4.716, 12.632], [5.242, 8.067, 8.998], [7.446, 4.166, 11.179], [1.525, 4.993, 16.359], [3.756, 8.474, 9.569], [8.5, 3.417, 5.455], [6.584, 8.789, 8.375], [5.039, 9.695, 13.193], [0.667, 9.993, 15.195], [1.533, 9.385, 7.394], [3.312, 3.668, 7.688], [7.314, 9.8, 9.424], [6.867, 2.225, 17.036], [0.505, 9.265, 9.787], [5.182, 1.82, 8.13], [1.358, 1.14, 12.621], [8.122, 3.452, 13.602], [1.707, 3.625, 15.441], [1.046, 8.33, 8.573], [0.88, 10.201, 12.034], [8.479, 9.589, 23.01], [4.981, 0.525, 24.538], [6.05, 4.322, 18.497], [1.342, 10.449, 19.224], [1.593, 9.256, 20.892], [3.662, 8.133, 17.099], [8.606, 9.358, 20.902], [5.049, 6.855, 20.01], [10.018, 2.926, 20.328], [10.227, 5.457, 22.729], [1.475, 4.338, 23.014], [3.229, 0.201, 22.726], [3.228, 5.448, 22.72], [8.07, 10.217, 17.198], [10.229, 0.206, 22.718], [2.932, 1.246, 19.408], [1.404, 5.248, 19.069], [6.729, 6.924, 24.111], [1.477, 0.523, 24.539], [7.468, 7.58, 18.463], [4.844, 10.493, 19.21], [1.474, 2.965, 24.489], [1.53, 3.896, 20.806], [0.022, 0.645, 17.843], [4.974, 2.967, 24.492], [8.682, 6.423, 17.287], [3.227, 2.923, 22.532], [10.195, 6.388, 18.651], [6.712, 3.257, 20.266], [8.476, 5.777, 24.545], [4.771, 9.329, 20.842], [0.129, 3.752, 18.694], [2.882, 6.75, 18.606], [0.058, 1.01, 20.304], [10.228, 8.18, 22.532], [6.728, 8.178, 22.528], [6.815, 7.984, 20.402], [10.229, 6.927, 24.117], [4.978, 5.775, 24.534], [6.79, 9.894, 19.388], [10.229, 2.93, 22.531], [8.448, 4.116, 20.912], [3.229, 6.922, 24.107], [3.228, 8.174, 22.524], [10.23, 1.673, 24.112], [6.73, 0.206, 22.721], [6.729, 1.671, 24.116], [3.43, 2.973, 20.355], [8.217, 1.939, 19.652], [8.48, 0.524, 24.538], [1.478, 9.588, 23.01], [3.229, 1.672, 24.117], [10.082, 7.671, 20.465], [4.998, 4.161, 20.954], [8.478, 8.219, 24.484], [3.125, 7.84, 20.406], [4.978, 8.216, 24.482], [8.48, 2.965, 24.486], [4.978, 4.334, 23.014], [6.729, 5.453, 22.722], [8.479, 4.34, 23.016], [1.355, 2.257, 16.111], [4.965, 6.66, 17.155], [8.343, 6.808, 20.767], [1.48, 8.217, 24.483], [4.98, 9.588, 23.01], [5.298, 1.809, 19.992], [8.796, 0.042, 19.178], [1.48, 5.776, 24.54], [3.028, 3.641, 14.578], [6.723, 2.926, 22.535], [1.41, 6.618, 20.65], [0.251, 0.926, 16.184], [9.542, 2.646, 14.131], [7.037, 0.213, 14.67], [9.076, 8.476, 14.441], [5.302, 9.445, 17.434], [5.524, 4.005, 15.78], [2.166, 2.012, 11.514], [4.745, 3.442, 14.36], [3.11, 9.237, 18.801], [7.674, 1.029, 16.105], [10.052, 6.735, 15.781], [3.337, 4.334, 18.879], [6.938, 8.822, 17.287], [4.617, 5.693, 18.606], [5.179, 2.573, 11.222], [7.706, 7.817, 16.023], [10.265, 9.028, 19.004], [7.946, 4.692, 16.794], [10.47, 1.829, 12.974]]}, "structure_after_r2SCAN": {"cell_angstrom": [10.5, 10.5, 30.0], "elements": "O O Si O Si Si Si O O O O Si O O O O O O O Si O Si O Si O Si Si O O Si O Si O O O O O Si O O Si O Si Si O O Si O O O O Si Si O O O Si O Si O O O O O O O O Si O Si Si O Hf O O Hf O Hf O O Hf O Hf O O O O O Hf Hf O O Hf O O O O Hf O O Hf O O O O O O O Hf Hf O O O O Hf O Hf O Hf Hf O O Hf Hf Hf O O Hf O O Hf O Hf O O O O Hf O Hf O O O O Al Al O Pb O O O Al O Al O O Al Al Pb O O O O", "tags": "0111000110110110100101010110110110111100010001011111101100011000100111012211111112222121122112112121121111221221212222211222112122222111221121211111111111111111111", "positions_angstrom": [[1.367, 3.552, 9.486], [3.668, 3.318, 10.603], [6.793, 5.058, 10.016], [5.151, 4.238, 12.905], [2.68, 0.043, 7.691], [1.785, 3.06, 7.99], [7.221, 2.867, 6.375], [5.305, 1.649, 13.553], [9.214, 0.514, 10.723], [1.906, 1.447, 7.923], [8.826, 8.768, 11.392], [4.015, 8.326, 12.796], [5.672, 4.278, 9.078], [2.642, 8.463, 13.613], [4.724, 6.9, 13.13], [3.459, 10.0, 9.037], [1.341, 5.932, 13.952], [0.466, 3.497, 7.065], [2.461, 7.602, 9.016], [1.186, 6.102, 15.586], [6.526, 1.433, 5.974], [2.288, 9.642, 14.728], [8.234, 2.994, 7.727], [7.888, 10.067, 10.918], [9.153, 5.465, 6.997], [5.668, 5.735, 12.572], [6.604, 3.539, 16.985], [6.089, 9.77, 7.208], [6.869, 0.09, 12.042], [6.043, 0.195, 13.511], [8.081, 5.749, 9.315], [10.169, 9.702, 11.046], [0.396, 3.637, 14.381], [5.876, 3.805, 6.588], [2.404, 0.514, 13.774], [2.093, 7.259, 16.098], [5.854, 5.994, 10.952], [2.125, 3.148, 10.882], [10.291, 7.312, 8.31], [7.688, 7.738, 7.785], [4.943, 3.433, 7.898], [9.277, 1.398, 15.623], [8.811, 6.591, 8.118], [9.366, 3.856, 6.845], [3.839, 0.305, 6.543], [3.805, 8.451, 11.18], [5.399, 0.698, 6.94], [1.549, 4.19, 11.98], [9.673, 5.122, 12.539], [7.22, 5.766, 13.136], [3.299, 9.546, 15.945], [0.632, 4.751, 13.134], [8.158, 4.526, 12.625], [5.242, 8.067, 8.998], [7.541, 4.079, 11.131], [1.585, 4.686, 16.369], [3.756, 8.474, 9.569], [8.5, 3.417, 5.455], [6.584, 8.789, 8.375], [5.016, 9.477, 13.323], [0.708, 9.743, 15.238], [1.533, 9.385, 7.394], [3.312, 3.668, 7.688], [7.314, 9.8, 9.424], [6.889, 1.954, 17.079], [0.505, 9.265, 9.787], [5.182, 1.82, 8.13], [1.265, 0.8, 12.666], [8.167, 3.236, 13.565], [1.762, 3.324, 15.448], [1.046, 8.33, 8.573], [0.746, 9.816, 12.203], [8.545, 9.111, 23.077], [5.047, 0.046, 24.604], [6.08, 3.996, 18.522], [1.408, 10.028, 19.289], [1.637, 8.806, 20.944], [3.716, 7.79, 17.126], [8.656, 8.914, 20.955], [5.098, 6.436, 20.052], [10.088, 2.497, 20.4], [10.292, 4.979, 22.795], [1.54, 3.86, 23.081], [3.295, -0.277, 22.792], [3.293, 4.97, 22.786], [8.13, 9.937, 17.27], [10.295, -0.272, 22.784], [2.998, 0.807, 19.528], [1.464, 4.831, 19.132], [6.794, 6.446, 24.177], [1.542, 0.045, 24.605], [7.505, 7.166, 18.507], [4.897, 10.08, 19.29], [1.54, 2.487, 24.555], [1.596, 3.447, 20.866], [0.137, 0.265, 17.895], [5.039, 2.488, 24.559], [8.76, 6.107, 17.33], [3.292, 2.444, 22.599], [10.269, 6.001, 18.676], [6.779, 2.856, 20.292], [8.542, 5.299, 24.611], [4.847, 8.899, 20.906], [0.186, 3.343, 18.762], [2.933, 6.354, 18.649], [0.09, 0.566, 20.369], [10.293, 7.702, 22.598], [6.793, 7.7, 22.594], [6.888, 7.54, 20.464], [10.294, 6.449, 24.183], [5.044, 5.297, 24.6], [6.862, 9.433, 19.387], [10.295, 2.452, 22.597], [8.511, 3.673, 20.974], [3.294, 6.444, 24.174], [3.294, 7.696, 22.59], [10.295, 1.195, 24.179], [6.795, -0.273, 22.787], [6.795, 1.193, 24.182], [3.495, 2.558, 20.42], [8.283, 1.534, 19.682], [8.545, 0.045, 24.605], [1.544, 9.11, 23.076], [3.294, 1.193, 24.183], [10.154, 7.256, 20.521], [5.068, 3.715, 21.013], [8.543, 7.74, 24.55], [3.183, 7.407, 20.467], [5.043, 7.738, 24.548], [8.546, 2.487, 24.552], [5.043, 3.855, 23.08], [6.795, 4.975, 22.789], [8.544, 3.862, 23.082], [1.426, 1.964, 16.14], [4.964, 6.283, 17.163], [8.421, 6.37, 20.799], [1.546, 7.739, 24.549], [5.045, 9.109, 23.076], [5.378, 1.402, 20.002], [8.876, -0.354, 19.261], [1.546, 5.298, 24.606], [3.065, 3.358, 14.558], [6.789, 2.448, 22.602], [1.472, 6.174, 20.712], [0.296, 0.66, 16.256], [9.525, 2.402, 14.223], [7.054, 0.018, 14.732], [9.152, 8.223, 14.545], [5.343, 9.094, 17.469], [5.575, 3.73, 15.771], [1.845, 1.621, 11.386], [4.782, 3.222, 14.343], [3.172, 8.827, 18.859], [7.718, 0.75, 16.199], [10.104, 6.414, 15.774], [3.392, 3.923, 18.935], [7.01, 8.53, 17.439], [4.64, 5.316, 18.631], [5.471, 2.374, 11.226], [7.81, 7.577, 16.122], [10.324, 8.62, 19.046], [7.974, 4.409, 16.799], [10.414, 1.487, 13.123]]}, "run_times": ["melt and quench of 2 cells with the learned potential PET-MAD, 64 runs (163 atoms): 2,264 to 5,360 s each on 4 vCPUs (AMD EPYC, Intel Xeon).", "r²SCAN relaxation, 128 runs (163 atoms): 98 to 851 s each on 16 vCPUs (AMD EPYC, Intel Xeon).", "HSE06 single point, 4 runs (163 atoms): 408 to 839 s each on 16 vCPUs (AMD EPYC, Intel Xeon)."]}